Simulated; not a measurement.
{"formula": "NaNbO2F2", "space_group": "P2_1/c", "property": "surface energy and band edges", "of": {"face": "(1 0 0)", "termination": "F, with Na at 0.19 Å beneath it as cut"}, "method": {"name": "r²SCAN on a slab, with HSE06 for the band edges that are marked so", "program": "dft", "known_error": "In our tests on ten faces, ionisation energies were on average 0.4 eV off in HSE06 and 0.8 in r²SCAN, and up to 1.1 and 1.7 too low (MgO), and seven faces' affinities 0.3 and 0.4 eV off on average, and up to 0.9 and 1.2; the surface energy is untested."}, "notes": ["The cut breaks 9.8 Na–F (2.24 Å) bonds per nm², for the two new faces together.", "The slab is bare and stoichiometric. A learned potential (PET-OMat) chose its cut and starting positions, from which r²SCAN relaxed it, with its middle held. A reconstruction may have been missed.", "The remaining notes are on the crystal's structure and ground state.", "In a wide-gap oxide of Ti, V, Nb, Ta, Mo or W, the gap in r²SCAN is typically 0 to 15% below the measured edge of absorption, by our tests."], "values": {"surface_energy_J_per_m2": 0.26, "ionisation_energy_eV": 7.41, "electron_affinity_eV": 3.51, "ionisation_energy_hse06_eV": 8.23, "electron_affinity_hse06_eV": 3.25, "gap_at_face_eV": 3.9, "tensile_surface_stress_averaged_over_directions_N_per_m": -0.2, "outer_atoms_move_out_from_slab_middle_A": {"F": -0.02}}, "structure": {"cell": {"a": 7.939, "b": 5.383, "c": 7.599, "beta": 101.64}, "sites": [["Na", "4e", 0.1444, 0.2239, 0.3748], ["Nb", "4e", 0.3447, 0.7309, 0.1789], ["O", "4e", 0.3224, 0.648, 0.9435], ["O", "4e", 0.4549, 0.0671, 0.7906], ["F", "4e", 0.1198, 0.5576, 0.1886], ["F", "4e", 0.1903, 0.0267, 0.1176]], "relaxed_in": "r²SCAN", "starting_structure": "a calculated one from the Materials Project", "slab": {"atoms": 72, "thickness_A": 23.3, "surface_cell": {"a": 5.38, "b": 7.6, "gamma": 90.0}}}, "ground_state": {"method": "r²SCAN", "program": "dft", "energy_above_hull_meV_per_atom": 0, "magnetic_order": "none"}, "run_times": {"this_property": ["The learned potential PET-OMat, first guess at the structure, which DFT may not use (24 atoms): 12 s on 4 vCPUs (AMD EPYC).", "The learned potential PET-OMat, screening and relaxations of candidate slabs, 4 runs: from 2.6 min (at most 128 atoms, 1 face) to 12 min (at most 128 atoms, 14 faces) on 16 vCPUs (AMD EPYC), summing to 22 min.", "r²SCAN relaxation in a fixed cell, 6 runs (cell with vacuum): from 22 s (72 atoms, 9 k-points, 6 steps) to 43 s (72 atoms, 6 k-points, 7 steps) on 16 vCPUs (AMD EPYC), summing to 3.2 min.", "r²SCAN single point, 8 runs (cell with vacuum): from 11 s (48 atoms, 6 k-points) to 27 s (72 atoms, 12 k-points) on 16 vCPUs (AMD EPYC), summing to 2.6 min.", "r²SCAN single point, 4 runs: from 15 s (24 atoms, 48 k-points) to 38 s (48 atoms, 6 k-points, cell with vacuum) on 4 vCPUs (AMD EPYC), summing to 83 s.", "r²SCAN single point with band energies, 3 runs (72 atoms, 12 k-points, cell with vacuum): from 47 s to 79 s (both of those: bands at 22 k-points) on 16 vCPUs (AMD EPYC), summing to 2.9 min.", "r²SCAN single point with band energies, 2 runs (24 atoms, bands at 1 k-point): 9 s (18 k-points) and 11 s (24 k-points) on 4 vCPUs (AMD EPYC).", "HSE06 single point with band energies (24 atoms, 18 k-points, bands at 4 k-points): 11 s on 16 vCPUs (AMD EPYC).", "HSE06 single point, 3 runs (48 atoms, 6 k-points, cell with vacuum): 52 to 89 s each on 16 vCPUs (AMD EPYC), summing to 3.3 min.", "Together these used 9.3 vCPU-hours.", "These runs were for 3 cuts of its faces together."]}}